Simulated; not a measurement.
{"formula": "NiSi", "space_group": "Pnma", "property": "dilute substitutional solute", "of": {"solute": "In"}, "method": {"name": "r²SCAN supercell, relaxed in a fixed cell and corrected for its strain", "program": "dft", "known_error": "In pure non-magnetic metals, plain r²SCAN missed 22 measured heats of solution by 0.13 eV on average and up to 0.5, 32 changes of volume by 0.6 Å³ and up to 3.8, with transition metals' the worst, and 18 bindings with a vacancy by 0.07 eV and up to 0.2, and all three heats at saturation were 0.3 to 0.7 eV too high; no compound was checked."}, "notes": ["One atom of In took the place of one of Si or Ni in a supercell of 64 atoms that repeats every 10.1 Å, and the atoms were relaxed in the fixed cell. Each of two unlike sites was calculated.", "No site between the atoms was calculated. Each relaxation kept its starting symmetry, so a lower form with less would have been missed. Zero-point motion and the entropy of vibrations are left out."], "caution": "The crystal's structure or ground state is in some doubt; see the notes after the results.", "values": {"replaces": "Si", "heat_of_solution_from_its_element_eV": 0.93, "chemical_potential_of_the_replaced_atom_for_that_heat_from_its_element_eV": -0.31, "heat_of_solution_at_saturation_eV": 0.93, "change_of_volume_Å3_per_solute_atom": 8.4}, "structure": {"cell": {"a": 5.104, "b": 3.354, "c": 5.558}, "sites": [["Ni", "4c", 0.0078, 0.25, 0.1888], ["Si", "4c", 0.1787, 0.25, 0.5841]], "relaxed_in": "r²SCAN", "starting_structure": "a measured one from the Crystallography Open Database"}, "ground_state": {"method": "r²SCAN", "program": "dft", "energy_above_hull_meV_per_atom": 0, "magnetic_order": "none"}, "notes_on_the_results": {"notes": ["Its heat of solution on Si is 0.93 eV, counted from tetragonal In (space group I4/mmm). That is for the growth of the host that favours the solute most, with a chemical potential, counted from the element at 0 K, of −0.31 eV for Si, in equilibrium with solid Ni₂Si from the Materials Project. It would be 3.12 eV on Ni, in the growth that favours each. None of the compounds of In that were calculated would form first in that growth, so the heat at saturation is the same. The higher that is, the less dissolves.", "Relaxing moves the nearest atoms: 6 Ni by 0.08 to 0.21 Å outwards; 2 Si by 0.05 Å outwards on average. By the cell's stress and the host's bulk modulus, each atom of In would swell the crystal by 8.4 Å³, or 71% of a mean atom's volume. For the fixed cell's strain, 0.04 eV has been taken off its energy there. For so large a misfit, larger cells changed the heats by up to 0.2 eV in our tests. No moment was put on the solute.", "The remaining notes are on the crystal's structure and ground state.", "Learned potentials relaxed some other structures of this formula and put them higher, and DFT didn't calculate them, so one may still be lower."]}, "run_times": {"this_property": ["Choice of a supercell: 2 s on 16 vCPUs (Intel Xeon).", "r²SCAN single point, 6 runs: from 8 s (8 atoms, 1,536 k-points) to 3.5 min (64 atoms, 192 k-points) on 16 vCPUs (AMD EPYC), summing to 9.8 min.", "r²SCAN single point (8 atoms, 1,536 k-points): 13 s on 4 vCPUs (AMD EPYC).", "r²SCAN relaxation in a fixed cell, 4 runs (64 atoms, 3×3×3 k-mesh): from 55 s to 67 s (both of those: 5 steps) on 16 vCPUs (AMD EPYC), summing to 3.9 min.", "Together these used 3.7 vCPU-hours.", "Its runs, timed or not, include those on the perfect crystal, but not any shared ones behind its elements' energies and its competing phases."]}}